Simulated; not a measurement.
{"material": "amorphous Si₁O₀.₄₄N₁.₀₄ on GaN", "family": "amorphous insulators on GaN and silicon carbide", "design": {"channel": "GaN", "host": "Si", "guest": "Si", "share": 0.2, "nitrogen": 0.7}, "what": "one periodic stack of amorphous Si₁O₀.₄₄N₁.₀₄ and GaN(0001), with two interfaces", "formula": "Ga120H18N182O26Si55", "method": "Quenched from the melt with the learned potential PET-MAD, and partly relaxed in r²SCAN with the channel's inner planes held. The barriers use this stack's line-up, HSE06 edges for the channel, and dielectric-dependent PBE0 edges for the vibrating glass. The channel is two mirrored halves, whose backs are capped with hydrogen and face each other across a gap.", "check_against_measurements": {"summary": "Barriers for holes were compared with 18 photoemission values from three groups, mostly of simple oxides on GaN. A change of insulator within one group's values was 0.63 eV off, against 1.03 eV for predicting no change, but among the metal oxides alone it was hardly better than predicting no change. Barriers for electrons failed the same check (1.6 eV off, no better than no change), and oxynitrides, the interface's own dipole and the other properties are unchecked.", "properties": {"barrier for holes": {"bar": "missed, with an error in a change of 0.63 eV, where 0.5 was allowed and predicting no change gives 1.03", "least_change_taken_as_resolved": "0.65 eV"}}, "failed": {"barrier for electrons": "an error in a change of 1.63 eV, against a bar of 0.50 and 1.60 for predicting no change"}}, "known_limit": "Against 12 measured cases on GaN and SiC, ten of this method's conduction edges were within about 0.8 eV, as often high as low. MgO's was about 3 eV too low, and that of an oxide of Al and Ti 1.5 eV too high. So a change in the barrier for electrons between insulators was no better than predicting none.", "caveats": ["By our own rule, a cell is partly crystallised if its cations' strongest Bragg peak is over half a perfect crystal's. Glassy ones have 0.15 to 0.4 of it, and some lie between.", "The hybrid's gaps of these glasses can miss those of real films by about 2 eV either way. Silica's is 9.9 eV against a measured 8.9 (Afanas'ev and Stesmans, 2000), and MgO's barriers on GaN are 2.3 eV for holes and 0.1 for electrons, against a measured 1.2 and 2.8 (Supardan and colleagues, 2019)."], "against_photoemission": "This very pair wasn't compared. In the check's Si₃N₄ on GaN, the barrier for holes is 0.53 eV above one group's measured value. Nitrogen moves the valence edge, and this design may miss by another amount.", "quench_ps": 13.8, "partly_crystallised": false, "strongest_bragg_peak_of_the_cations": 0.179, "barriers_ev": {"electrons": 2.852, "holes": -0.217}, "r2scan_gap_at_one_k_point_ev": 0.164, "largest_force_left_ev_angstrom": 0.15, "structure_from_learned_potential": {"lattice_angstrom": [[9.567, 5.524, 0.0], [-9.567, 5.524, 0.0], [0.0, 0.0, 45.553]], "sites_fractional": [["Ga", 0.0052, 0.4957, 0.6156], ["Ga", 0.1693, 0.8448, 0.6219], ["Ga", 0.0085, 0.0103, 0.6193], ["Ga", 0.1713, 0.3338, 0.6192], ["Ga", 0.3308, 0.6656, 0.614], ["Ga", 0.3421, 0.1759, 0.6144], ["Ga", 0.5098, 0.5028, 0.6123], ["Ga", 0.6651, 0.8282, 0.6087], ["Ga", 0.4982, 0.0008, 0.615], ["Ga", 0.6737, 0.3329, 0.6167], ["Ga", 0.8489, 0.6618, 0.6146], ["Ga", 0.8289, 0.1593, 0.6189], ["N", 0.1667, 0.674, 0.6035], ["N", 0.3305, 0.0016, 0.6016], ["N", 0.1729, 0.1725, 0.6022], ["N", 0.3376, 0.5004, 0.6021], ["N", 0.4981, 0.8323, 0.6001], ["N", 0.5108, 0.3387, 0.6004], ["N", 0.677, 0.6667, 0.6001], ["N", 0.8366, 0.9987, 0.602], ["N", 0.6678, 0.1649, 0.6022], ["N", 0.8399, 0.4942, 0.6003], ["N", 0.0055, 0.8404, 0.6042], ["N", 0.0005, 0.3247, 0.603], ["Ga", 0.1657, 0.6688, 0.5597], ["Ga", 0.3316, 0.9992, 0.5592], ["Ga", 0.1673, 0.1678, 0.5594], ["Ga", 0.3325, 0.4989, 0.5588], ["Ga", 0.4985, 0.8337, 0.5575], ["Ga", 0.5015, 0.333, 0.5581], ["Ga", 0.6684, 0.6658, 0.5574], ["Ga", 0.8363, 0.0023, 0.5589], ["Ga", 0.6674, 0.1668, 0.5593], ["Ga", 0.8336, 0.4983, 0.5582], ["Ga", 0.0023, 0.8359, 0.5602], ["Ga", 1.0, 0.3314, 0.5599], ["N", 0.0, 0.5, 0.5449], ["N", 0.1667, 0.8333, 0.5449], ["N", 0.0, 0.0, 0.5449], ["N", 0.1667, 0.3333, 0.5449], ["N", 0.3333, 0.6667, 0.5449], ["N", 0.3333, 0.1667, 0.5449], ["N", 0.5, 0.5, 0.5449], ["N", 0.6667, 0.8333, 0.5449], ["N", 0.5, 0.0, 0.5449], ["N", 0.6667, 0.3333, 0.5449], ["N", 0.8333, 0.6667, 0.5449], ["N", 0.8333, 0.1667, 0.5449], ["Ga", 0.0, 0.5, 0.5019], ["Ga", 0.1667, 0.8333, 0.5019], ["Ga", 0.0, 0.0, 0.5019], ["Ga", 0.1667, 0.3333, 0.5019], ["Ga", 0.3333, 0.6667, 0.5019], ["Ga", 0.3333, 0.1667, 0.5019], ["Ga", 0.5, 0.5, 0.5019], ["Ga", 0.6667, 0.8333, 0.5019], ["Ga", 0.5, 0.0, 0.5019], ["Ga", 0.6667, 0.3333, 0.5019], ["Ga", 0.8333, 0.6667, 0.5019], ["Ga", 0.8333, 0.1667, 0.5019], ["N", 0.1667, 0.6667, 0.4878], ["N", 0.3333, 1.0, 0.4878], ["N", 0.1667, 0.1667, 0.4878], ["N", 0.3333, 0.5, 0.4878], ["N", 0.5, 0.8333, 0.4878], ["N", 0.5, 0.3333, 0.4878], ["N", 0.6667, 0.6667, 0.4878], ["N", 0.8333, 1.0, 0.4878], ["N", 0.6667, 0.1667, 0.4878], ["N", 0.8333, 0.5, 0.4878], ["N", 0.0, 0.8333, 0.4878], ["N", 1.0, 0.3333, 0.4878], ["Ga", 0.1667, 0.6667, 0.4449], ["Ga", 0.3333, 1.0, 0.4449], ["Ga", 0.1667, 0.1667, 0.4449], ["Ga", 0.3333, 0.5, 0.4449], ["Ga", 0.5, 0.8333, 0.4449], ["Ga", 0.5, 0.3333, 0.4449], ["Ga", 0.6667, 0.6667, 0.4449], ["Ga", 0.8333, 1.0, 0.4449], ["Ga", 0.6667, 0.1667, 0.4449], ["Ga", 0.8333, 0.5, 0.4449], ["Ga", 0.0, 0.8333, 0.4449], ["Ga", 1.0, 0.3333, 0.4449], ["N", 0.0, 0.5, 0.4308], ["N", 0.1667, 0.8333, 0.4308], ["N", 0.0, 0.0, 0.4308], ["N", 0.1667, 0.3333, 0.4308], ["N", 0.3333, 0.6667, 0.4308], ["N", 0.3333, 0.1667, 0.4308], ["N", 0.5, 0.5, 0.4308], ["N", 0.6667, 0.8333, 0.4308], ["N", 0.5, 0.0, 0.4308], ["N", 0.6667, 0.3333, 0.4308], ["N", 0.8333, 0.6667, 0.4308], ["N", 0.8333, 0.1667, 0.4308], ["Ga", 0.0, 0.5, 0.3879], ["Ga", 0.1667, 0.8333, 0.3879], ["Ga", 0.0, 0.0, 0.3879], ["Ga", 0.1667, 0.3333, 0.3879], ["Ga", 0.3333, 0.6667, 0.3879], ["Ga", 0.3333, 0.1667, 0.3879], ["Ga", 0.5, 0.5, 0.3879], ["Ga", 0.6667, 0.8333, 0.3879], ["Ga", 0.5, 0.0, 0.3879], ["Ga", 0.6667, 0.3333, 0.3879], ["Ga", 0.8333, 0.6667, 0.3879], ["Ga", 0.8333, 0.1667, 0.3879], ["N", 0.1667, 0.6667, 0.3738], ["N", 0.3333, 1.0, 0.3738], ["N", 0.1667, 0.1667, 0.3738], ["N", 0.3333, 0.5, 0.3738], ["N", 0.5, 0.8333, 0.3738], ["N", 0.5, 0.3333, 0.3738], ["N", 0.6667, 0.6667, 0.3738], ["N", 0.8333, 1.0, 0.3738], ["N", 0.6667, 0.1667, 0.3738], ["N", 0.8333, 0.5, 0.3738], ["N", 0.0, 0.8333, 0.3738], ["N", 1.0, 0.3333, 0.3738], ["H", 0.3333, 1.0, 0.3514], ["H", 0.1667, 0.1667, 0.3514], ["H", 0.3333, 0.5, 0.3514], ["H", 0.5, 0.8333, 0.3514], ["H", 0.6667, 0.6667, 0.3514], ["H", 0.6667, 0.1667, 0.3514], ["H", 0.8333, 0.5, 0.3514], ["H", 0.0, 0.8333, 0.3514], ["H", 1.0, 0.3333, 0.3514], ["Ga", 0.9938, 0.5009, 0.0049], ["Ga", 0.1673, 0.8326, 0.0019], ["Ga", 0.9992, 0.9975, 0.9987], ["Ga", 0.1669, 0.3384, 0.9999], ["Ga", 0.3293, 0.6682, 0.0023], ["Ga", 0.3289, 0.1633, 0.0012], ["Ga", 0.4965, 0.4928, 0.9976], ["Ga", 0.6523, 0.8162, 0.9974], ["Ga", 0.5092, 0.0047, 0.0022], ["Ga", 0.6576, 0.3288, 0.001], ["Ga", 0.8272, 0.6657, 0.9983], ["Ga", 0.8358, 0.1664, 0.999], ["N", 0.1583, 0.6646, 0.0166], ["N", 0.3368, 0.9974, 0.0143], ["N", 0.1615, 0.1685, 0.0137], ["N", 0.334, 0.5022, 0.0133], ["N", 0.4989, 0.8344, 0.0146], ["N", 0.4931, 0.3299, 0.0154], ["N", 0.6607, 0.6597, 0.0137], ["N", 0.826, 0.9911, 0.0108], ["N", 0.6719, 0.1691, 0.0147], ["N", 0.8264, 0.499, 0.0135], ["N", 0.9973, 0.8293, 0.0134], ["N", 0.9989, 0.335, 0.0144], ["Ga", 0.1661, 0.667, 0.0588], ["Ga", 0.3342, 0.0001, 0.0576], ["Ga", 0.1658, 0.1669, 0.0568], ["Ga", 0.3343, 0.4998, 0.0567], ["Ga", 0.5009, 0.8339, 0.0574], ["Ga", 0.499, 0.3336, 0.0574], ["Ga", 0.6655, 0.6656, 0.0565], ["Ga", 0.832, 0.998, 0.0556], ["Ga", 0.6679, 0.1674, 0.0575], ["Ga", 0.8316, 0.5005, 0.0573], ["Ga", 0.999, 0.8324, 0.0567], ["Ga", 0.0001, 0.3327, 0.0576], ["N", 0.0, 0.5, 0.0711], ["N", 0.1667, 0.8333, 0.0711], ["N", 0.0, 0.0, 0.0711], ["N", 0.1667, 0.3333, 0.0711], ["N", 0.3333, 0.6667, 0.0711], ["N", 0.3333, 0.1667, 0.0711], ["N", 0.5, 0.5, 0.0711], ["N", 0.6667, 0.8333, 0.0711], ["N", 0.5, 0.0, 0.0711], ["N", 0.6667, 0.3333, 0.0711], ["N", 0.8333, 0.6667, 0.0711], ["N", 0.8333, 0.1667, 0.0711], ["Ga", 0.0, 0.5, 0.114], ["Ga", 0.1667, 0.8333, 0.114], ["Ga", 0.0, 0.0, 0.114], ["Ga", 0.1667, 0.3333, 0.114], ["Ga", 0.3333, 0.6667, 0.114], ["Ga", 0.3333, 0.1667, 0.114], ["Ga", 0.5, 0.5, 0.114], ["Ga", 0.6667, 0.8333, 0.114], ["Ga", 0.5, 0.0, 0.114], ["Ga", 0.6667, 0.3333, 0.114], ["Ga", 0.8333, 0.6667, 0.114], ["Ga", 0.8333, 0.1667, 0.114], ["N", 0.1667, 0.6667, 0.1281], ["N", 0.3333, 1.0, 0.1281], ["N", 0.1667, 0.1667, 0.1281], ["N", 0.3333, 0.5, 0.1281], ["N", 0.5, 0.8333, 0.1281], ["N", 0.5, 0.3333, 0.1281], ["N", 0.6667, 0.6667, 0.1281], ["N", 0.8333, 1.0, 0.1281], ["N", 0.6667, 0.1667, 0.1281], ["N", 0.8333, 0.5, 0.1281], ["N", 0.0, 0.8333, 0.1281], ["N", 1.0, 0.3333, 0.1281], ["Ga", 0.1667, 0.6667, 0.171], ["Ga", 0.3333, 1.0, 0.171], ["Ga", 0.1667, 0.1667, 0.171], ["Ga", 0.3333, 0.5, 0.171], ["Ga", 0.5, 0.8333, 0.171], ["Ga", 0.5, 0.3333, 0.171], ["Ga", 0.6667, 0.6667, 0.171], ["Ga", 0.8333, 1.0, 0.171], ["Ga", 0.6667, 0.1667, 0.171], ["Ga", 0.8333, 0.5, 0.171], ["Ga", 0.0, 0.8333, 0.171], ["Ga", 1.0, 0.3333, 0.171], ["N", 0.0, 0.5, 0.1851], ["N", 0.1667, 0.8333, 0.1851], ["N", 0.0, 0.0, 0.1851], ["N", 0.1667, 0.3333, 0.1851], ["N", 0.3333, 0.6667, 0.1851], ["N", 0.3333, 0.1667, 0.1851], ["N", 0.5, 0.5, 0.1851], ["N", 0.6667, 0.8333, 0.1851], ["N", 0.5, 0.0, 0.1851], ["N", 0.6667, 0.3333, 0.1851], ["N", 0.8333, 0.6667, 0.1851], ["N", 0.8333, 0.1667, 0.1851], ["Ga", 0.0, 0.5, 0.2281], ["Ga", 0.1667, 0.8333, 0.2281], ["Ga", 0.0, 0.0, 0.2281], ["Ga", 0.1667, 0.3333, 0.2281], ["Ga", 0.3333, 0.6667, 0.2281], ["Ga", 0.3333, 0.1667, 0.2281], ["Ga", 0.5, 0.5, 0.2281], ["Ga", 0.6667, 0.8333, 0.2281], ["Ga", 0.5, 0.0, 0.2281], ["Ga", 0.6667, 0.3333, 0.2281], ["Ga", 0.8333, 0.6667, 0.2281], ["Ga", 0.8333, 0.1667, 0.2281], ["N", 0.1667, 0.6667, 0.2421], ["N", 0.3333, 1.0, 0.2421], ["N", 0.1667, 0.1667, 0.2421], ["N", 0.3333, 0.5, 0.2421], ["N", 0.5, 0.8333, 0.2421], ["N", 0.5, 0.3333, 0.2421], ["N", 0.6667, 0.6667, 0.2421], ["N", 0.8333, 1.0, 0.2421], ["N", 0.6667, 0.1667, 0.2421], ["N", 0.8333, 0.5, 0.2421], ["N", 0.0, 0.8333, 0.2421], ["N", 1.0, 0.3333, 0.2421], ["H", 0.3333, 1.0, 0.2645], ["H", 0.1667, 0.1667, 0.2645], ["H", 0.3333, 0.5, 0.2645], ["H", 0.5, 0.8333, 0.2645], ["H", 0.6667, 0.6667, 0.2645], ["H", 0.6667, 0.1667, 0.2645], ["H", 0.8333, 0.5, 0.2645], ["H", 0.0, 0.8333, 0.2645], ["H", 1.0, 0.3333, 0.2645], ["Si", 0.7201, 0.8649, 0.8213], ["Si", 0.2814, 0.1691, 0.8976], ["N", 0.7377, 0.2433, 0.9128], ["N", 0.3147, 0.3212, 0.8102], ["Si", 0.7858, 0.6458, 0.9238], ["Si", 0.1062, 0.2051, 0.6816], ["O", 0.1958, 0.3524, 0.76], ["N", 0.321, 0.0627, 0.8092], ["O", 0.0393, 0.6086, 0.7529], ["Si", 0.7829, 0.2955, 0.7359], ["N", 0.7064, 0.9647, 0.9168], ["Si", 0.8907, 0.7327, 0.8295], ["N", 0.0375, 0.2974, 0.8061], ["N", 0.288, 0.5583, 0.8071], ["N", 0.1886, 0.8717, 0.729], ["N", 0.4448, 0.9669, 0.6548], ["Si", 0.2171, 0.3932, 0.9226], ["Si", 0.7258, 0.9129, 0.6659], ["Si", 0.3709, 0.9481, 0.7278], ["N", 0.5026, 0.3653, 0.706], ["O", 0.9791, 0.2126, 0.7001], ["N", 0.1975, 0.1898, 0.7117], ["N", 0.4584, 0.2535, 0.9079], ["Si", 0.9619, 0.3594, 0.8293], ["Si", 0.3403, 0.344, 0.8476], ["N", 0.7743, 0.0805, 0.6574], ["Si", 0.4164, 0.7172, 0.7946], ["Si", 0.2602, 0.7797, 0.9407], ["O", 0.9621, 0.8677, 0.7068], ["O", 0.066, 0.3786, 0.912], ["O", 0.828, 0.3584, 0.8136], ["O", 0.7905, 0.8147, 0.6535], ["O", 0.2738, 0.6922, 0.9667], ["Si", 0.9118, 0.9019, 0.7754], ["Si", 0.8545, 0.4673, 0.6722], ["Si", 0.6744, 0.4697, 0.7749], ["Si", 0.6392, 0.6388, 0.8676], ["N", 0.3282, 0.1504, 0.9602], ["N", 0.5826, 0.7401, 0.8019], ["Si", 0.7465, 0.3752, 0.9357], ["O", 0.7941, 0.6655, 0.9587], ["Si", 0.4242, 0.8233, 0.6711], ["Si", 0.3876, 0.2286, 0.7933], ["Si", 0.1536, 0.4932, 0.6728], ["Si", 0.3546, 0.6606, 0.7233], ["O", 0.8592, 0.2335, 0.7596], ["O", 0.0232, 0.6706, 0.6971], ["N", 0.4003, 0.0867, 0.7053], ["N", 0.8628, 0.2385, 0.8569], ["Si", 0.5478, 0.524, 0.72], ["O", 0.0379, 0.9869, 0.9601], ["N", 0.849, 0.6152, 0.6566], ["Si", 0.5989, 0.7065, 0.766], ["Si", 0.7489, 0.8719, 0.8935], ["N", 0.0045, 0.0818, 0.7679], ["N", 0.348, 0.7062, 0.8631], ["O", 0.9241, 0.4775, 0.885], ["Si", 0.239, 0.0095, 0.8429], ["Si", 0.3527, 0.0421, 0.6693], ["N", 0.5657, 0.3397, 0.8005], ["N", 0.7629, 0.9434, 0.702], ["N", 0.1796, 0.9931, 0.908], ["Si", 0.558, 0.8747, 0.9387], ["N", 0.3122, 0.6379, 0.6581], ["N", 0.5606, 0.747, 0.9588], ["N", 0.4785, 0.4577, 0.9554], ["N", 0.4097, 0.8506, 0.8119], ["N", 0.7876, 0.5713, 0.8083], ["Si", 0.3638, 0.2081, 0.7201], ["Si", 0.4236, 0.8815, 0.8487], ["O", 0.714, 0.1582, 0.7137], ["N", 0.0582, 0.8633, 0.8507], ["O", 0.2536, 0.423, 0.8576], ["N", 0.7119, 0.3764, 0.7527], ["Si", 0.9159, 0.1647, 0.7837], ["O", 0.195, 0.8683, 0.9579], ["O", 0.0803, 0.5074, 0.8427], ["Si", 0.4685, 0.2957, 0.9453], ["N", 0.0019, 0.4739, 0.6572], ["N", 0.3567, 0.5625, 0.9164], ["N", 0.6631, 0.689, 0.9074], ["N", 0.3891, 0.2013, 0.6549], ["N", 0.879, 0.4217, 0.7089], ["Si", 0.3514, 0.9409, 0.7903], ["N", 0.7048, 0.4744, 0.9131], ["Si", 0.0342, 0.5598, 0.7191], ["N", 0.5874, 0.0042, 0.8574], ["N", 0.6209, 0.3081, 0.961], ["Si", 0.1654, 0.1969, 0.7488], ["Si", 0.4538, 0.6091, 0.6689], ["Si", 0.3236, 0.6859, 0.8999], ["Si", 0.7305, 0.654, 0.666], ["Si", 0.1009, 0.7754, 0.7586], ["N", 0.9296, 0.4781, 0.9446], ["O", 0.5994, 0.0183, 0.9584], ["N", 0.9522, 0.7191, 0.9099], ["N", 0.3258, 0.2038, 0.7573], ["O", 0.1888, 0.8079, 0.788], ["N", 0.5498, 0.5274, 0.6565], ["N", 0.3992, 0.8234, 0.708], ["N", 0.512, 0.4646, 0.8644], ["Si", 0.7395, 0.1174, 0.9338], ["Si", 0.8119, 0.1173, 0.6947], ["O", 0.98, 0.8104, 0.7659], ["N", 0.2192, 0.2539, 0.9155], ["N", 0.1891, 0.3628, 0.6622], ["O", 0.1493, 0.3922, 0.96], ["N", 0.7806, 0.0431, 0.8101], ["Si", 0.0288, 0.8723, 0.8889], ["Si", 0.7091, 0.4001, 0.8237], ["O", 0.7087, 0.6633, 0.7033], ["N", 0.2803, 0.173, 0.8599], ["N", 0.4439, 0.9944, 0.7602], ["N", 0.4432, 0.5861, 0.7064], ["N", 0.7632, 0.8287, 0.7535], ["Si", 0.8112, 0.8388, 0.7176], ["Si", 0.9955, 0.3611, 0.9443], ["Si", 0.5073, 0.6028, 0.9363], ["O", 0.9138, 0.9273, 0.8929], ["N", 0.6824, 0.3455, 0.6599], ["Si", 0.5813, 0.377, 0.8854], ["O", 0.3234, 0.9423, 0.8594], ["N", 0.1807, 0.9065, 0.6647], ["O", 0.0424, 0.0791, 0.6579], ["N", 0.8706, 0.2051, 0.958], ["Si", 0.5321, 0.3437, 0.6694], ["N", 0.864, 0.8549, 0.8113], ["N", 0.4357, 0.6953, 0.7575], ["Si", 0.246, 0.5562, 0.8432], ["Si", 0.7288, 0.0985, 0.8399], ["Si", 0.7983, 0.3185, 0.879], ["N", 0.5572, 0.7885, 0.6603], ["Si", 0.0915, 0.8391, 0.6969], ["N", 0.1691, 0.6709, 0.9125], ["Si", 0.1807, 0.0126, 0.9455], ["Si", 0.9957, 0.589, 0.9111], ["N", 0.6735, 0.3401, 0.8599], ["N", 0.1781, 0.5447, 0.7108], ["Si", 0.2134, 0.3864, 0.7951], ["N", 0.5882, 0.5484, 0.7565], ["N", 0.6739, 0.8084, 0.8586], ["O", 0.7938, 0.6608, 0.8593], ["N", 0.4131, 0.8403, 0.9202]]}, "structure_after_r2scan": {"lattice_angstrom": [[9.567, 5.524, 0.0], [-9.567, 5.524, 0.0], [0.0, 0.0, 45.553]], "sites_fractional": [["Ga", 0.006, 0.4957, 0.6157], ["Ga", 0.17, 0.845, 0.622], ["Ga", 0.0084, 0.0095, 0.6196], ["Ga", 0.1708, 0.3327, 0.6195], ["Ga", 0.3313, 0.6649, 0.6145], ["Ga", 0.3426, 0.1754, 0.6145], ["Ga", 0.51, 0.5023, 0.6127], ["Ga", 0.6658, 0.8272, 0.6095], ["Ga", 0.4985, 0.9999, 0.6153], ["Ga", 0.6745, 0.3333, 0.617], ["Ga", 0.8487, 0.6611, 0.6151], ["Ga", 0.8287, 0.158, 0.6192], ["N", 0.1683, 0.6739, 0.6033], ["N", 0.3315, 0.0017, 0.6015], ["N", 0.1731, 0.1719, 0.6024], ["N", 0.3378, 0.4997, 0.6022], ["N", 0.4989, 0.8316, 0.6005], ["N", 0.5115, 0.3387, 0.6004], ["N", 0.6773, 0.666, 0.6002], ["N", 0.8367, 0.9978, 0.6022], ["N", 0.6679, 0.1648, 0.6024], ["N", 0.8405, 0.4943, 0.6004], ["N", 0.0055, 0.8399, 0.6042], ["N", 0.0007, 0.3239, 0.603], ["Ga", 0.166, 0.6689, 0.5599], ["Ga", 0.3316, 0.9992, 0.5594], ["Ga", 0.1673, 0.1679, 0.5597], ["Ga", 0.3326, 0.4988, 0.5591], ["Ga", 0.4986, 0.8336, 0.5579], ["Ga", 0.5017, 0.3333, 0.5583], ["Ga", 0.6685, 0.6658, 0.5577], ["Ga", 0.8362, 0.0021, 0.5592], ["Ga", 0.6674, 0.1669, 0.5596], ["Ga", 0.8338, 0.4985, 0.5585], ["Ga", 0.0022, 0.8357, 0.5605], ["Ga", 0.9999, 0.3312, 0.5601], ["N", 0.0, 0.5, 0.5449], ["N", 0.1667, 0.8333, 0.5449], ["N", 0.0, 0.0, 0.5449], ["N", 0.1667, 0.3333, 0.5449], ["N", 0.3333, 0.6667, 0.5449], ["N", 0.3333, 0.1667, 0.5449], ["N", 0.5, 0.5, 0.5449], ["N", 0.6667, 0.8333, 0.5449], ["N", 0.5, 0.0, 0.5449], ["N", 0.6667, 0.3333, 0.5449], ["N", 0.8333, 0.6667, 0.5449], ["N", 0.8333, 0.1667, 0.5449], ["Ga", 0.0, 0.5, 0.5019], ["Ga", 0.1667, 0.8333, 0.5019], ["Ga", 0.0, 0.0, 0.5019], ["Ga", 0.1667, 0.3333, 0.5019], ["Ga", 0.3333, 0.6667, 0.5019], ["Ga", 0.3333, 0.1667, 0.5019], ["Ga", 0.5, 0.5, 0.5019], ["Ga", 0.6667, 0.8333, 0.5019], ["Ga", 0.5, 0.0, 0.5019], ["Ga", 0.6667, 0.3333, 0.5019], ["Ga", 0.8333, 0.6667, 0.5019], ["Ga", 0.8333, 0.1667, 0.5019], ["N", 0.1667, 0.6667, 0.4878], ["N", 0.3333, 1.0, 0.4878], ["N", 0.1667, 0.1667, 0.4878], ["N", 0.3333, 0.5, 0.4878], ["N", 0.5, 0.8333, 0.4878], ["N", 0.5, 0.3333, 0.4878], ["N", 0.6667, 0.6667, 0.4878], ["N", 0.8333, 1.0, 0.4878], ["N", 0.6667, 0.1667, 0.4878], ["N", 0.8333, 0.5, 0.4878], ["N", 0.0, 0.8333, 0.4878], ["N", 1.0, 0.3333, 0.4878], ["Ga", 0.1667, 0.6667, 0.4449], ["Ga", 0.3333, 1.0, 0.4449], ["Ga", 0.1667, 0.1667, 0.4449], ["Ga", 0.3333, 0.5, 0.4449], ["Ga", 0.5, 0.8333, 0.4449], ["Ga", 0.5, 0.3333, 0.4449], ["Ga", 0.6667, 0.6667, 0.4449], ["Ga", 0.8333, 1.0, 0.4449], ["Ga", 0.6667, 0.1667, 0.4449], ["Ga", 0.8333, 0.5, 0.4449], ["Ga", 0.0, 0.8333, 0.4449], ["Ga", 1.0, 0.3333, 0.4449], ["N", 0.0, 0.5, 0.4308], ["N", 0.1667, 0.8333, 0.4308], ["N", 0.0, 0.0, 0.4308], ["N", 0.1667, 0.3333, 0.4308], ["N", 0.3333, 0.6667, 0.4308], ["N", 0.3333, 0.1667, 0.4308], ["N", 0.5, 0.5, 0.4308], ["N", 0.6667, 0.8333, 0.4308], ["N", 0.5, 0.0, 0.4308], ["N", 0.6667, 0.3333, 0.4308], ["N", 0.8333, 0.6667, 0.4308], ["N", 0.8333, 0.1667, 0.4308], ["Ga", 0.0, 0.5, 0.3879], ["Ga", 0.1667, 0.8333, 0.3879], ["Ga", 0.0, 0.0, 0.3879], ["Ga", 0.1667, 0.3333, 0.3879], ["Ga", 0.3333, 0.6667, 0.3879], ["Ga", 0.3333, 0.1667, 0.3879], ["Ga", 0.5, 0.5, 0.3879], ["Ga", 0.6667, 0.8333, 0.3879], ["Ga", 0.5, 0.0, 0.3879], ["Ga", 0.6667, 0.3333, 0.3879], ["Ga", 0.8333, 0.6667, 0.3879], ["Ga", 0.8333, 0.1667, 0.3879], ["N", 0.1667, 0.6667, 0.3738], ["N", 0.3333, 1.0, 0.3738], ["N", 0.1667, 0.1667, 0.3738], ["N", 0.3333, 0.5, 0.3738], ["N", 0.5, 0.8333, 0.3738], ["N", 0.5, 0.3333, 0.3738], ["N", 0.6667, 0.6667, 0.3738], ["N", 0.8333, 1.0, 0.3738], ["N", 0.6667, 0.1667, 0.3738], ["N", 0.8333, 0.5, 0.3738], ["N", 0.0, 0.8333, 0.3738], ["N", 1.0, 0.3333, 0.3738], ["H", 0.3333, 1.0, 0.3514], ["H", 0.1667, 0.1667, 0.3514], ["H", 0.3333, 0.5, 0.3514], ["H", 0.5, 0.8333, 0.3514], ["H", 0.6667, 0.6667, 0.3514], ["H", 0.6667, 0.1667, 0.3514], ["H", 0.8333, 0.5, 0.3514], ["H", 0.0, 0.8333, 0.3514], ["H", 1.0, 0.3333, 0.3514], ["Ga", 0.9927, 0.5023, 0.0033], ["Ga", 0.1674, 0.8334, 0.0012], ["Ga", 0.9988, 0.9984, 0.9987], ["Ga", 0.166, 0.3397, 0.9999], ["Ga", 0.3287, 0.6696, 0.002], ["Ga", 0.3287, 0.1646, 0.001], ["Ga", 0.4962, 0.4939, 0.9975], ["Ga", 0.6511, 0.8167, 0.9973], ["Ga", 0.5092, 0.006, 0.0013], ["Ga", 0.6566, 0.3296, 0.0008], ["Ga", 0.8268, 0.667, 0.9984], ["Ga", 0.8354, 0.1671, 0.9989], ["N", 0.1568, 0.665, 0.0164], ["N", 0.3363, 0.9983, 0.0142], ["N", 0.1611, 0.1699, 0.0138], ["N", 0.3336, 0.5036, 0.0133], ["N", 0.4983, 0.8355, 0.0146], ["N", 0.4925, 0.3311, 0.0155], ["N", 0.6601, 0.6607, 0.0138], ["N", 0.8256, 0.9918, 0.011], ["N", 0.6715, 0.1699, 0.0147], ["N", 0.8259, 0.5, 0.0135], ["N", 0.9978, 0.8305, 0.0134], ["N", 0.9983, 0.3366, 0.0143], ["Ga", 0.1655, 0.6668, 0.0584], ["Ga", 0.3343, 1.0, 0.0572], ["Ga", 0.1657, 0.1673, 0.0567], ["Ga", 0.3342, 0.5001, 0.0565], ["Ga", 0.5008, 0.8342, 0.0572], ["Ga", 0.4989, 0.3338, 0.0573], ["Ga", 0.6653, 0.6657, 0.0564], ["Ga", 0.8317, 0.998, 0.0555], ["Ga", 0.6677, 0.1673, 0.0572], ["Ga", 0.8318, 0.5006, 0.057], ["Ga", 0.9991, 0.8325, 0.0565], ["Ga", 0.9999, 0.3334, 0.0573], ["N", 0.0, 0.5, 0.0711], ["N", 0.1667, 0.8333, 0.0711], ["N", 0.0, 0.0, 0.0711], ["N", 0.1667, 0.3333, 0.0711], ["N", 0.3333, 0.6667, 0.0711], ["N", 0.3333, 0.1667, 0.0711], ["N", 0.5, 0.5, 0.0711], ["N", 0.6667, 0.8333, 0.0711], ["N", 0.5, 0.0, 0.0711], ["N", 0.6667, 0.3333, 0.0711], ["N", 0.8333, 0.6667, 0.0711], ["N", 0.8333, 0.1667, 0.0711], ["Ga", 0.0, 0.5, 0.114], ["Ga", 0.1667, 0.8333, 0.114], ["Ga", 0.0, 0.0, 0.114], ["Ga", 0.1667, 0.3333, 0.114], ["Ga", 0.3333, 0.6667, 0.114], ["Ga", 0.3333, 0.1667, 0.114], ["Ga", 0.5, 0.5, 0.114], ["Ga", 0.6667, 0.8333, 0.114], ["Ga", 0.5, 0.0, 0.114], ["Ga", 0.6667, 0.3333, 0.114], ["Ga", 0.8333, 0.6667, 0.114], ["Ga", 0.8333, 0.1667, 0.114], ["N", 0.1667, 0.6667, 0.1281], ["N", 0.3333, 1.0, 0.1281], ["N", 0.1667, 0.1667, 0.1281], ["N", 0.3333, 0.5, 0.1281], ["N", 0.5, 0.8333, 0.1281], ["N", 0.5, 0.3333, 0.1281], ["N", 0.6667, 0.6667, 0.1281], ["N", 0.8333, 1.0, 0.1281], ["N", 0.6667, 0.1667, 0.1281], ["N", 0.8333, 0.5, 0.1281], ["N", 0.0, 0.8333, 0.1281], ["N", 1.0, 0.3333, 0.1281], ["Ga", 0.1667, 0.6667, 0.171], ["Ga", 0.3333, 1.0, 0.171], ["Ga", 0.1667, 0.1667, 0.171], ["Ga", 0.3333, 0.5, 0.171], ["Ga", 0.5, 0.8333, 0.171], ["Ga", 0.5, 0.3333, 0.171], ["Ga", 0.6667, 0.6667, 0.171], ["Ga", 0.8333, 1.0, 0.171], ["Ga", 0.6667, 0.1667, 0.171], ["Ga", 0.8333, 0.5, 0.171], ["Ga", 0.0, 0.8333, 0.171], ["Ga", 1.0, 0.3333, 0.171], ["N", 0.0, 0.5, 0.1851], ["N", 0.1667, 0.8333, 0.1851], ["N", 0.0, 0.0, 0.1851], ["N", 0.1667, 0.3333, 0.1851], ["N", 0.3333, 0.6667, 0.1851], ["N", 0.3333, 0.1667, 0.1851], ["N", 0.5, 0.5, 0.1851], ["N", 0.6667, 0.8333, 0.1851], ["N", 0.5, 0.0, 0.1851], ["N", 0.6667, 0.3333, 0.1851], ["N", 0.8333, 0.6667, 0.1851], ["N", 0.8333, 0.1667, 0.1851], ["Ga", 0.0, 0.5, 0.2281], ["Ga", 0.1667, 0.8333, 0.2281], ["Ga", 0.0, 0.0, 0.2281], ["Ga", 0.1667, 0.3333, 0.2281], ["Ga", 0.3333, 0.6667, 0.2281], ["Ga", 0.3333, 0.1667, 0.2281], ["Ga", 0.5, 0.5, 0.2281], ["Ga", 0.6667, 0.8333, 0.2281], ["Ga", 0.5, 0.0, 0.2281], ["Ga", 0.6667, 0.3333, 0.2281], ["Ga", 0.8333, 0.6667, 0.2281], ["Ga", 0.8333, 0.1667, 0.2281], ["N", 0.1667, 0.6667, 0.2421], ["N", 0.3333, 1.0, 0.2421], ["N", 0.1667, 0.1667, 0.2421], ["N", 0.3333, 0.5, 0.2421], ["N", 0.5, 0.8333, 0.2421], ["N", 0.5, 0.3333, 0.2421], ["N", 0.6667, 0.6667, 0.2421], ["N", 0.8333, 1.0, 0.2421], ["N", 0.6667, 0.1667, 0.2421], ["N", 0.8333, 0.5, 0.2421], ["N", 0.0, 0.8333, 0.2421], ["N", 1.0, 0.3333, 0.2421], ["H", 0.3333, 1.0, 0.2645], ["H", 0.1667, 0.1667, 0.2645], ["H", 0.3333, 0.5, 0.2645], ["H", 0.5, 0.8333, 0.2645], ["H", 0.6667, 0.6667, 0.2645], ["H", 0.6667, 0.1667, 0.2645], ["H", 0.8333, 0.5, 0.2645], ["H", 0.0, 0.8333, 0.2645], ["H", 1.0, 0.3333, 0.2645], ["Si", 0.7194, 0.8674, 0.8217], ["Si", 0.2797, 0.1721, 0.8975], ["N", 0.7378, 0.2455, 0.9131], ["N", 0.3136, 0.3235, 0.8104], ["Si", 0.7842, 0.6485, 0.9241], ["Si", 0.1064, 0.2046, 0.682], ["O", 0.196, 0.355, 0.7603], ["N", 0.3182, 0.0625, 0.8093], ["O", 0.0348, 0.6087, 0.7529], ["Si", 0.7812, 0.2975, 0.736], ["N", 0.7054, 0.9664, 0.9174], ["Si", 0.8872, 0.7315, 0.8294], ["N", 0.0361, 0.3004, 0.8062], ["N", 0.2859, 0.5602, 0.8074], ["N", 0.1886, 0.8699, 0.729], ["N", 0.4434, 0.9654, 0.6549], ["Si", 0.2163, 0.3944, 0.9227], ["Si", 0.727, 0.9125, 0.6667], ["Si", 0.3718, 0.9482, 0.7283], ["N", 0.4999, 0.3645, 0.706], ["O", 0.9793, 0.2121, 0.7001], ["N", 0.1971, 0.1901, 0.7122], ["N", 0.4567, 0.2561, 0.908], ["Si", 0.9613, 0.3616, 0.8297], ["Si", 0.3402, 0.3473, 0.8476], ["N", 0.776, 0.0798, 0.6578], ["Si", 0.417, 0.7191, 0.7952], ["Si", 0.2597, 0.783, 0.9405], ["O", 0.9614, 0.865, 0.7071], ["O", 0.0659, 0.3808, 0.9123], ["O", 0.8269, 0.3597, 0.8143], ["O", 0.7897, 0.8136, 0.6535], ["O", 0.2732, 0.6973, 0.9669], ["Si", 0.9129, 0.9046, 0.7761], ["Si", 0.8577, 0.468, 0.6728], ["Si", 0.6713, 0.4652, 0.7748], ["Si", 0.6387, 0.6416, 0.8678], ["N", 0.3281, 0.1522, 0.9603], ["N", 0.5821, 0.7399, 0.8026], ["Si", 0.7452, 0.3771, 0.9358], ["O", 0.7936, 0.6688, 0.9591], ["Si", 0.4252, 0.8238, 0.6717], ["Si", 0.3871, 0.2299, 0.7939], ["Si", 0.1538, 0.4928, 0.6733], ["Si", 0.3548, 0.6602, 0.724], ["O", 0.8587, 0.2357, 0.7597], ["O", 0.0224, 0.6685, 0.6968], ["N", 0.3985, 0.0855, 0.7055], ["N", 0.8635, 0.2408, 0.8575], ["Si", 0.5457, 0.5217, 0.7208], ["O", 0.0369, 0.9895, 0.9603], ["N", 0.8495, 0.6157, 0.6568], ["Si", 0.5986, 0.7048, 0.7668], ["Si", 0.7472, 0.8742, 0.8937], ["N", 0.0036, 0.0841, 0.7682], ["N", 0.348, 0.7086, 0.8633], ["O", 0.9215, 0.4793, 0.8859], ["Si", 0.2373, 0.0106, 0.8431], ["Si", 0.3519, 0.0412, 0.6698], ["N", 0.5636, 0.3399, 0.8016], ["N", 0.765, 0.943, 0.7025], ["N", 0.178, 0.996, 0.908], ["Si", 0.5568, 0.8765, 0.9389], ["N", 0.3135, 0.6373, 0.6583], ["N", 0.5588, 0.7486, 0.959], ["N", 0.4784, 0.4602, 0.9555], ["N", 0.414, 0.8551, 0.8124], ["N", 0.7867, 0.572, 0.8086], ["Si", 0.363, 0.2071, 0.7207], ["Si", 0.4254, 0.8857, 0.8491], ["O", 0.7133, 0.1583, 0.7138], ["N", 0.0572, 0.8658, 0.8511], ["O", 0.2525, 0.4251, 0.858], ["N", 0.7079, 0.3777, 0.7515], ["Si", 0.9142, 0.167, 0.7839], ["O", 0.1944, 0.8716, 0.9578], ["O", 0.0789, 0.5098, 0.8434], ["Si", 0.4673, 0.2981, 0.9451], ["N", 0.0044, 0.4757, 0.6567], ["N", 0.3554, 0.5635, 0.9167], ["N", 0.661, 0.691, 0.9079], ["N", 0.3902, 0.2003, 0.6548], ["N", 0.8831, 0.4192, 0.7084], ["Si", 0.3534, 0.9427, 0.7906], ["N", 0.703, 0.4769, 0.9136], ["Si", 0.0338, 0.5588, 0.7194], ["N", 0.5888, 0.0075, 0.8586], ["N", 0.6194, 0.3094, 0.961], ["Si", 0.1658, 0.1994, 0.7494], ["Si", 0.4545, 0.6091, 0.6696], ["Si", 0.3222, 0.6875, 0.9], ["Si", 0.7302, 0.6531, 0.6666], ["Si", 0.1015, 0.7756, 0.759], ["N", 0.9292, 0.4795, 0.9453], ["O", 0.5972, 0.0196, 0.9589], ["N", 0.9503, 0.7217, 0.9102], ["N", 0.3257, 0.2062, 0.7578], ["O", 0.194, 0.8052, 0.7876], ["N", 0.5497, 0.5278, 0.6565], ["N", 0.3999, 0.823, 0.7084], ["N", 0.5114, 0.4675, 0.8647], ["Si", 0.7384, 0.1192, 0.9339], ["Si", 0.8119, 0.1174, 0.6953], ["O", 0.9868, 0.8176, 0.7674], ["N", 0.217, 0.2535, 0.9167], ["N", 0.1885, 0.3618, 0.6623], ["O", 0.1478, 0.393, 0.9603], ["N", 0.7793, 0.0453, 0.8105], ["Si", 0.0271, 0.8747, 0.8888], ["Si", 0.7074, 0.4016, 0.824], ["O", 0.7074, 0.6628, 0.7035], ["N", 0.2798, 0.1762, 0.86], ["N", 0.4445, 0.9967, 0.7605], ["N", 0.443, 0.5854, 0.7068], ["N", 0.7641, 0.826, 0.7541], ["Si", 0.8119, 0.8375, 0.7184], ["Si", 0.9944, 0.3621, 0.9443], ["Si", 0.5067, 0.6049, 0.9363], ["O", 0.9121, 0.9297, 0.8934], ["N", 0.684, 0.3477, 0.6599], ["Si", 0.58, 0.3792, 0.8855], ["O", 0.3232, 0.9448, 0.8596], ["N", 0.1805, 0.9052, 0.6648], ["O", 0.0437, 0.0795, 0.658], ["N", 0.8698, 0.2058, 0.9581], ["Si", 0.5323, 0.3417, 0.67], ["N", 0.8629, 0.8567, 0.8119], ["N", 0.4357, 0.6951, 0.7581], ["Si", 0.2444, 0.558, 0.8434], ["Si", 0.7288, 0.1011, 0.8404], ["Si", 0.7973, 0.3198, 0.8791], ["N", 0.558, 0.789, 0.6607], ["Si", 0.091, 0.837, 0.6972], ["N", 0.1678, 0.6738, 0.9126], ["Si", 0.1795, 0.0167, 0.9452], ["Si", 0.9944, 0.5923, 0.9115], ["N", 0.6728, 0.3422, 0.8604], ["N", 0.1794, 0.5468, 0.7109], ["Si", 0.212, 0.388, 0.7955], ["N", 0.5851, 0.5465, 0.757], ["N", 0.6729, 0.8102, 0.8591], ["O", 0.7923, 0.6621, 0.8596], ["N", 0.4122, 0.8417, 0.9203]]}, "definitions": "The barrier for holes is the channel's valence edge less the insulator's, and that for electrons is the insulator's conduction edge less the channel's. By our own rule, the glass's valence edge passes over one filled level for every 20 anions, which in oxides usually puts it 0.2 to 0.7 eV under the highest, and with nitrogen can put it further. Its conduction edge passes over up to as many empty levels that are spread over fewer than ten atoms.", "run_times": ["r²SCAN and HSE06 on the channel's crystal (4 atoms): 11 s on 16 vCPUs (Intel Xeon).", "melt, quench and vibrations of the glass with PET-MAD, 6 runs (129 atoms): 2,822 to 3,154 s each on 4 vCPUs (AMD EPYC).", "r²SCAN relaxation of the glass in the DFT code, 5 runs (129 atoms): 83 to 142 s each on 16 vCPUs (AMD EPYC, Intel Xeon).", "levels of the glass in the DFT code, once with HSE06 and twice with dielectric-dependent PBE0, 5 runs (129 atoms): 141 to 441 s each on 16 vCPUs (AMD EPYC, Intel Xeon).", "r²SCAN relaxation of the glass in the DFT code, with no result: 363 s on 16 vCPUs (Intel Xeon).", "melt and quench of the insulator on the channel with PET-MAD, 10 runs (311 atoms): 943 to 1,891 s each on 16 vCPUs (AMD EPYC, Intel Xeon).", "r²SCAN relaxation of the stack in the DFT code, 10 runs (401 atoms): 306 to 1,859 s each on 16 vCPUs (AMD EPYC, Intel Xeon)."]}